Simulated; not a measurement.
{"formula": "Hf2NbRh", "space_group": "P4/mmm", "property": "electric field gradients and quadrupole couplings", "method": {"name": "r²SCAN", "program": "dft", "known_error": "In our tests on 74 crystals, 83 quadrupole couplings of various elements lay typically 10% from the measured ones, and within 25% four times in five, though small ones can be far off."}, "notes": ["The gradients are for atoms at rest. Vzz is the tensor's principal value of largest size. A coupling is the size of eQVzz/h, for the isotope's tabulated quadrupole moment Q (Stone, IAEA, INDC(NDS)-0833, 2021).", "Spin–orbit coupling is left out, which can move the gradients at and beside Hf. In our tests it moved some heavy elements' by next to nothing, and Bi's in Bi₂Se₃ by over half."], "caution": "Some of these results are doubtful; see the notes after them.", "values": {"sites": {"Hf": {"Vzz_1e21_V_per_m2": 5.11, "asymmetry": 0.43, "isotope": "177Hf", "quadrupole_coupling_size_MHz": 417, "highest_NQR_line_MHz": 87.6}, "Nb": {"Vzz_1e21_V_per_m2": -6.36, "asymmetry": 0.0, "Vzz_axis": "along c", "isotope": "93Nb", "quadrupole_coupling_size_MHz": 49.2, "highest_NQR_line_MHz": 8.21}, "Rh": {"Vzz_1e21_V_per_m2": 9.0, "asymmetry": 0.0}}}, "structure": {"cell": {"a": 4.757, "c": 3.226}, "sites": [["Hf", "2e", 0, 0.5, 0.5], ["Nb", "1a", 0, 0, 0], ["Rh", "1c", 0.5, 0.5, 0]], "relaxed_in": "r²SCAN", "starting_structure": "a calculated one from the Alexandria database"}, "ground_state": {"method": "r²SCAN", "program": "dft", "energy_above_hull_meV_per_atom": 95, "magnetic_order": "none"}, "notes_on_the_results": {"notes": ["By Löwdin's projections, Nb's d orbitals hold 4.59 electrons, and dxy + dx²−y² − (dxz + dyz)/2 − dz² is +0.12, with z along the axis of Vzz. These counts move charge from anions to cations, so they compare only between sites with like neighbours, and to about 0.03 electron. A positive imbalance makes Vzz more positive, but uneven p orbitals, which aren't counted, often outweigh it.", "At Hf and Rh, a coarser mesh of k-points may change the gradient by up to a quarter, or by 0.04 × 10²¹ V/m² where it is small."]}, "run_times": {"this_property": ["r²SCAN single point with electric field gradients (4 atoms, 13,872 k-points): 20 s on 16 vCPUs (Intel Xeon).", "r²SCAN single point with electric field gradients (4 atoms, 5,184 k-points): 56 s on 4 vCPUs (Intel Xeon).", "r²SCAN single point (4 atoms, 2,744 k-points): 38 s on 4 vCPUs (Intel Xeon).", "Together these used 12 vCPU-minutes."]}}